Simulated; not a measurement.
{"formula": "ZnNiScO4", "space_group": "C2/c", "property": "dielectric response", "method": {"name": "r²SCAN+U (U = 2.4 eV on Ni) finite displacements for the vibrations and the Born charges, by forces and Berry phases, and HSE06 perturbation theory for the electronic permittivity, at 0 K, in its magnetic order and averaged over that order's domains", "program": "dft", "known_error": "In our tests of this method on magnetic insulators in which HSE06 gave a value, most of them with a U, the electronic permittivity was typically 5% from the measured one (12 crystals, whose mean errors reached 10%), and the static one typically 7% (15, many measured at room temperature, whose mean errors reached 21%)."}, "notes": ["Perturbation theory here doesn't take r²SCAN with spin, so the electronic permittivity is HSE06's, on the same structure.", "The indices and the reflectance, at normal incidence, hold well below the gap and above the vibrations, and the polarisability is by Clausius and Mossotti's relation. A single permittivity is a mean over directions, and the single index and the reflectance follow from the mean electronic permittivity. The principal indices are listed lowest first, and the birefringence is their spread.", "Tensors have x along a and y in the plane of a and b, and a Born tensor is that of the atom at its site's listed position, with a row for each direction of the field. An element's sites are numbered in the structure's order.", "The listed frequencies are harmonic, at Γ and transverse, with each degenerate set given once. Stability away from Γ wasn't calculated.", "The remaining notes are on the crystal's structure and ground state.", "In our tests on oxides, the gap in r²SCAN with a U missed measured ones by 0.5 eV on average, and was about as often too wide as too narrow.", "r²SCAN+U can choose the wrong magnetic order, or give one to a crystal that really has none.", "With a U, an order of the d orbitals can distort a crystal far more than it really does."], "caution": "Some of these results are doubtful; see the notes after them.", "structure": {"cell": {"a": 8.385, "b": 8.226, "c": 6.03, "beta": 133.01}, "sites": [["Zn", "4e", 0, 0.3657, 0.25], ["Ni", "4a", 0, 0, 0], ["Sc", "4c", 0.25, 0.25, 0], ["O", "8f", 0.0088, 0.2316, 0.5258], ["O", "8f", 0.2268, 0.0018, 0.4919]], "relaxed_in": "r²SCAN+U (U = 2.4 eV on Ni)", "starting_structure": "a calculated one from the Alexandria database"}, "values": {"static_permittivity": 12.2, "electronic_permittivity": 4.92, "ionic_permittivity": 7.31, "refractive_index": 2.22, "principal_refractive_indices": [2.111, 2.226, 2.315], "birefringence": 0.203, "reflectance_below_the_gap": 0.143, "electronic_polarisability_Å3_per_formula_unit": 10.3, "static_permittivity_tensor": [[12.7, 0, 0.8], [0, 11.9, 0], [0.8, 0, 12.1]], "electronic_permittivity_tensor": [[5.35, 0, -0.08], [0, 4.96, 0], [-0.08, 0, 4.46]], "born_charges_e": [{"site": "Zn", "mean": 2.39, "tensor": [[2.55, 0, 0.47], [0, 2.45, 0], [0.16, 0, 2.15]]}, {"site": "Ni", "mean": 1.93, "tensor": [[1.91, 0.31, -0.78], [0.31, 1.9, -0.23], [-0.09, -0.23, 1.97]]}, {"site": "Sc", "mean": 3.78, "tensor": [[3.71, 1.58, 0.37], [1.55, 3.94, 1.39], [0.27, 0.35, 3.69]]}, {"site": "O1", "mean": -2.02, "tensor": [[-1.8, 0.01, 0.05], [0.23, -2.23, -0.16], [0.05, 0.02, -2.04]]}, {"site": "O2", "mean": -2.02, "tensor": [[-2.29, 0.23, -0.08], [-0.04, -1.92, -0.02], [-0.22, -0.13, -1.87]]}], "infrared_active_frequencies_cm-1": [130, 137, 162, 168, 183, 191, 225, 265, 299, 313, 316, 341, 373, 422, 428, 446, 467, 479, 494, 510, 546, 556, 581, 635], "permittivity_that_each_adds": [0.3, 0.01, 0.19, 0.2, 0.2, 0.2, 0.31, 0.37, 0.6, 1.56, 0.01, 0.11, 0.0, 0.7, 0.51, 0.29, 0.15, 0.78, 0.01, 0.36, 0.09, 0.2, 0.15, 0.0], "other_optical_frequencies_cm-1": [153, 167, 187, 293, 316, 358, 379, 418, 445, 482, 482, 543, 547, 597, 658], "highest_polar_longitudinal_frequency_cm-1": 673}, "ground_state": {"method": "r²SCAN+U", "program": "dft", "energy_above_hull_meV_per_atom": 55, "magnetic_order": "antiferromagnetic", "kind_of_order_is_decided_in_this_method": false}, "notes_on_the_results": {"notes": ["Of the 7.31 that the ions add to the mean permittivity, 1.56 comes from the vibration at 313 cm⁻¹ (kinetic energy 71% O, 13% Ni and 11% Sc), 0.78 from that at 479 cm⁻¹ (66% O and 29% Ni) and 0.70 from that at 422 cm⁻¹ (77% Sc and 18% O). The lowest vibration that adds 0.1 or more is at 130 cm⁻¹ (42% Sc, 25% Zn, 20% Ni and 13% O), and adds 0.30. The polar vibrations' mean frequency, weighted by what each adds and taken over inverse squares, is 278 cm⁻¹.", "The lowest optical vibration's kinetic energy is 42% Sc, 25% Zn, 20% Ni and 13% O, and the highest one's 100% O.", "Where the gap without exact exchange is narrow or closed, as it is here, HSE06's electronic permittivity can be far off.", "Whether it has a gap depends on its magnetic state, since it is a metal in at least one other that was tried.", "The structure's symmetry forbids piezoelectricity.", "For comparison, the crystal was relaxed again and calculated wholly in PBEsol, with a U of 6.2 eV on Ni. Its volume there is 0.4% smaller. Its gap on the k-mesh is then 0.36 eV. That gives a mean electronic permittivity of 9.56 and a static one of 17.3, with the lowest vibration at 123 cm⁻¹. That relaxation, and any run in PBEsol with phonons or Berry phases, count in this record's times, but not in its values.", "The remaining notes are on the crystal's structure and ground state.", "The crystal's relaxation began in space group Imma with 14 atoms in the primitive cell, and didn't keep that symmetry.", "The magnetic order is undecided, since the lowest states are too close to rank with confidence.", "The gap depends on the order: in r²SCAN+U and on the same k-points, another state, with a net moment of 1.0 μB per formula unit, has a gap that is 0.20 eV narrower."]}, "run_times": {"this_property": ["r²SCAN+U finite-difference Γ-point phonons with their ground state (14 atoms, 144 k-points, spin-polarised): 14 min on 16 vCPUs (AMD EPYC).", "r²SCAN+U single point with Berry-phase polarisation, 43 runs (14 atoms, 294 k-points, spin-polarised): 29 s to 2.2 min each on 16 vCPUs, summing to 42 min.", "HSE06 single point (14 atoms, 60 k-points, spin-polarised): 9.4 min on 16 vCPUs (Intel Xeon).", "HSE06 DFPT permittivity and Born charges with their ground state (14 atoms, 60 k-points, further k-points of its own for the field's response, spin-polarised): 13 min on 32 vCPUs (Intel Xeon).", "PBEsol+U single point, 5 runs (spin-polarised): from 15 s (28 atoms, 32 k-points) to 36 s (28 atoms, 147 k-points) on 16 vCPUs (AMD EPYC), summing to 1.9 min.", "PBEsol+U search for the lowest filling of the orbitals (28 atoms, 8 k-points, spin-polarised, light settings): 46 s on 4 vCPUs (AMD EPYC).", "PBEsol+U relaxation (28 atoms, 72 k-points, spin-polarised, 7 steps): 82 s on 16 vCPUs (AMD EPYC).", "PBEsol+U single point with band energies, 3 runs (14 atoms, 245 k-points, spin-polarised): from 16 s (bands at 39 k-points) to 23 s (bands at 423 k-points) on 16 vCPUs (AMD EPYC), summing to 56 s.", "PBEsol+U DFPT Γ-point phonons, permittivity and Born charges with their ground state (14 atoms, 245 k-points, 8×8×8 k-mesh for the density and further k-points of its own for the field's response, spin-polarised): 14 min on 16 vCPUs (Intel Xeon).", "Together these used 29 vCPU-hours."]}}